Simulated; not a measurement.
{"material": "amorphous Ta₀.₈Nd₀.₂O₂.₃ on GaN", "family": "amorphous insulators on GaN and silicon carbide", "design": {"channel": "GaN", "host": "Ta", "guest": "Nd", "share": 0.2, "nitrogen": 0}, "what": "one periodic stack of amorphous Ta₀.₈Nd₀.₂O₂.₃ and GaN(0001), with two interfaces", "formula": "Ga120Nd6Ta24H18N120O78", "method": "Quenched from the melt with the learned potential PET-MAD, and partly relaxed in r²SCAN (our DFT code) with the channel's inner planes held. The barriers use this stack's line-up, HSE06 edges for the channel, and dielectric-dependent PBE0 edges for the vibrating glass. The channel is two mirrored halves, whose backs are capped with hydrogen and face each other across a gap.", "check_against_measurements": {"summary": "Barriers for holes were compared with 18 photoemission values from three groups, mostly of simple oxides on GaN. A change of insulator within one group's values was 0.63 eV off, against 1.03 eV for predicting no change, but among the metal oxides alone it was hardly better than predicting no change. Barriers for electrons failed the same check (1.6 eV off, no better than no change), and oxynitrides, the interface's own dipole and the other properties are unchecked.", "properties": {"barrier for holes": {"bar": "missed, with an error in a change of 0.63 eV, where 0.5 was allowed and predicting no change gives 1.03", "least_change_taken_as_resolved": "0.65 eV"}}, "failed": {"barrier for electrons": "an error in a change of 1.63 eV, against a bar of 0.50 and 1.60 for predicting no change"}}, "known_limit": "Against 12 measured cases on GaN and SiC, ten of this method's conduction edges were within about 0.8 eV, as often high as low. MgO's was about 3 eV too low, and that of an oxide of Al and Ti 1.5 eV too high. So a change in the barrier for electrons between insulators was no better than predicting none. Where our DFT code holds a lanthanide's 4f shell in the core, it uses pslibrary's PAW files with an added f projector. That projector was set by agreement with VASP, so a repeat in VASP isn't wholly independent.", "caveats": ["The learned potential treated Nd as La. DFT has Nd with its 4f shell in the core, so the edges leave out any 4f levels.", "By our own rule, a cell is partly crystallised if its cations' strongest Bragg peak is over half a perfect crystal's. Glassy ones have 0.15 to 0.4 of it, and some lie between.", "The hybrid's gaps of these glasses can miss those of real films by about 2 eV either way. Silica's is 9.9 eV against a measured 8.9 (Afanas'ev and Stesmans, 2000), and MgO's barriers on GaN are 2.3 eV for holes and 0.1 for electrons, against a measured 1.2 and 2.8 (Supardan and colleagues, 2019)."], "against_photoemission": "This very pair wasn't compared. In the check's Ta₂O₅ on GaN, the insulator's conduction edge over the channel's valence edge is 0.78 eV above one group's measured value, and the barrier for holes is 0.44 eV above one group's measured value. This design may miss by another amount.", "quench_ps": 13.8, "partly_crystallised": false, "strongest_bragg_peak_of_the_cations": 0.355, "barriers_ev": {"electrons": 1.304, "holes": 1.179}, "r2scan_gap_at_one_k_point_ev": 2.228, "largest_force_left_ev_angstrom": 0.076, "structure_from_learned_potential": {"lattice_angstrom": [[9.567, 5.524, 0.0], [-9.567, 5.524, 0.0], [0.0, 0.0, 45.148]], "sites_fractional": [["Ga", 0.9996, 0.4957, 0.622], ["Ga", 0.1662, 0.8269, 0.6228], ["Ga", 0.0011, 0.9986, 0.6139], ["Ga", 0.1677, 0.3295, 0.6212], ["Ga", 0.3336, 0.6611, 0.6209], ["Ga", 0.3347, 0.1629, 0.6216], ["Ga", 0.5013, 0.4995, 0.6214], ["Ga", 0.6643, 0.8296, 0.6225], ["Ga", 0.4991, 0.9975, 0.6221], ["Ga", 0.6659, 0.3319, 0.6215], ["Ga", 0.832, 0.6623, 0.6219], ["Ga", 0.8329, 0.1644, 0.6222], ["N", 0.167, 0.6621, 0.6076], ["N", 0.3308, 0.9932, 0.6078], ["N", 0.1696, 0.1624, 0.6063], ["N", 0.3346, 0.4956, 0.6066], ["N", 0.4996, 0.8317, 0.6076], ["N", 0.499, 0.3321, 0.6073], ["N", 0.6686, 0.6672, 0.6074], ["N", 0.8321, 0.9966, 0.6075], ["N", 0.6664, 0.1651, 0.6078], ["N", 0.8335, 0.497, 0.6073], ["N", 0.9997, 0.8295, 0.6079], ["N", 0.9981, 0.3288, 0.6075], ["Ga", 0.1668, 0.6658, 0.5643], ["Ga", 0.333, 0.9988, 0.5644], ["Ga", 0.169, 0.168, 0.5629], ["Ga", 0.3339, 0.4996, 0.5638], ["Ga", 0.4997, 0.8333, 0.5642], ["Ga", 0.5001, 0.3336, 0.5641], ["Ga", 0.6669, 0.6668, 0.5641], ["Ga", 0.8313, 0.9996, 0.5634], ["Ga", 0.6665, 0.1667, 0.5643], ["Ga", 0.8334, 0.4991, 0.5641], ["Ga", 0.0001, 0.8309, 0.5635], ["Ga", 0.9996, 0.333, 0.5643], ["N", 0.0, 0.5, 0.5498], ["N", 0.1667, 0.8333, 0.5498], ["N", 0.0, 0.0, 0.5498], ["N", 0.1667, 0.3333, 0.5498], ["N", 0.3333, 0.6667, 0.5498], ["N", 0.3333, 0.1667, 0.5498], ["N", 0.5, 0.5, 0.5498], ["N", 0.6667, 0.8333, 0.5498], ["N", 0.5, 0.0, 0.5498], ["N", 0.6667, 0.3333, 0.5498], ["N", 0.8333, 0.6667, 0.5498], ["N", 0.8333, 0.1667, 0.5498], ["Ga", 0.0, 0.5, 0.5064], ["Ga", 0.1667, 0.8333, 0.5064], ["Ga", 0.0, 0.0, 0.5064], ["Ga", 0.1667, 0.3333, 0.5064], ["Ga", 0.3333, 0.6667, 0.5064], ["Ga", 0.3333, 0.1667, 0.5064], ["Ga", 0.5, 0.5, 0.5064], ["Ga", 0.6667, 0.8333, 0.5064], ["Ga", 0.5, 0.0, 0.5064], ["Ga", 0.6667, 0.3333, 0.5064], ["Ga", 0.8333, 0.6667, 0.5064], ["Ga", 0.8333, 0.1667, 0.5064], ["N", 0.1667, 0.6667, 0.4922], ["N", 0.3333, 1.0, 0.4922], ["N", 0.1667, 0.1667, 0.4922], ["N", 0.3333, 0.5, 0.4922], ["N", 0.5, 0.8333, 0.4922], ["N", 0.5, 0.3333, 0.4922], ["N", 0.6667, 0.6667, 0.4922], ["N", 0.8333, 1.0, 0.4922], ["N", 0.6667, 0.1667, 0.4922], ["N", 0.8333, 0.5, 0.4922], ["N", 0.0, 0.8333, 0.4922], ["N", 1.0, 0.3333, 0.4922], ["Ga", 0.1667, 0.6667, 0.4489], ["Ga", 0.3333, 1.0, 0.4489], ["Ga", 0.1667, 0.1667, 0.4489], ["Ga", 0.3333, 0.5, 0.4489], ["Ga", 0.5, 0.8333, 0.4489], ["Ga", 0.5, 0.3333, 0.4489], ["Ga", 0.6667, 0.6667, 0.4489], ["Ga", 0.8333, 1.0, 0.4489], ["Ga", 0.6667, 0.1667, 0.4489], ["Ga", 0.8333, 0.5, 0.4489], ["Ga", 0.0, 0.8333, 0.4489], ["Ga", 1.0, 0.3333, 0.4489], ["N", 0.0, 0.5, 0.4347], ["N", 0.1667, 0.8333, 0.4347], ["N", 0.0, 0.0, 0.4347], ["N", 0.1667, 0.3333, 0.4347], ["N", 0.3333, 0.6667, 0.4347], ["N", 0.3333, 0.1667, 0.4347], ["N", 0.5, 0.5, 0.4347], ["N", 0.6667, 0.8333, 0.4347], ["N", 0.5, 0.0, 0.4347], ["N", 0.6667, 0.3333, 0.4347], ["N", 0.8333, 0.6667, 0.4347], ["N", 0.8333, 0.1667, 0.4347], ["Ga", 0.0, 0.5, 0.3914], ["Ga", 0.1667, 0.8333, 0.3914], ["Ga", 0.0, 0.0, 0.3914], ["Ga", 0.1667, 0.3333, 0.3914], ["Ga", 0.3333, 0.6667, 0.3914], ["Ga", 0.3333, 0.1667, 0.3914], ["Ga", 0.5, 0.5, 0.3914], ["Ga", 0.6667, 0.8333, 0.3914], ["Ga", 0.5, 0.0, 0.3914], ["Ga", 0.6667, 0.3333, 0.3914], ["Ga", 0.8333, 0.6667, 0.3914], ["Ga", 0.8333, 0.1667, 0.3914], ["N", 0.1667, 0.6667, 0.3772], ["N", 0.3333, 1.0, 0.3772], ["N", 0.1667, 0.1667, 0.3772], ["N", 0.3333, 0.5, 0.3772], ["N", 0.5, 0.8333, 0.3772], ["N", 0.5, 0.3333, 0.3772], ["N", 0.6667, 0.6667, 0.3772], ["N", 0.8333, 1.0, 0.3772], ["N", 0.6667, 0.1667, 0.3772], ["N", 0.8333, 0.5, 0.3772], ["N", 0.0, 0.8333, 0.3772], ["N", 1.0, 0.3333, 0.3772], ["H", 0.3333, 1.0, 0.3546], ["H", 0.1667, 0.1667, 0.3546], ["H", 0.3333, 0.5, 0.3546], ["H", 0.5, 0.8333, 0.3546], ["H", 0.6667, 0.6667, 0.3546], ["H", 0.6667, 0.1667, 0.3546], ["H", 0.8333, 0.5, 0.3546], ["H", 0.0, 0.8333, 0.3546], ["H", 1.0, 0.3333, 0.3546], ["Ga", 0.0023, 0.5027, 0.0004], ["Ga", 0.1658, 0.8305, 0.0016], ["Ga", 0.9957, 0.0042, 0.9995], ["Ga", 0.1718, 0.3385, 0.0032], ["Ga", 0.3395, 0.6713, 0.9992], ["Ga", 0.3256, 0.1591, 0.9994], ["Ga", 0.5004, 0.5046, 0.9992], ["Ga", 0.6707, 0.8419, 0.001], ["Ga", 0.4958, 0.0023, 0.9986], ["Ga", 0.6633, 0.3378, 0.9982], ["Ga", 0.8368, 0.6672, 0.9985], ["Ga", 0.8302, 0.1695, 0.0006], ["N", 0.1715, 0.6665, 0.0149], ["N", 0.3303, 0.9991, 0.0149], ["N", 0.1641, 0.1658, 0.0148], ["N", 0.3377, 0.5062, 0.0151], ["N", 0.5032, 0.8407, 0.0141], ["N", 0.492, 0.3317, 0.0127], ["N", 0.6712, 0.6718, 0.0134], ["N", 0.8337, 0.0054, 0.0152], ["N", 0.6622, 0.1706, 0.013], ["N", 0.8327, 0.5002, 0.0141], ["N", 0.9988, 0.837, 0.013], ["N", 0.0004, 0.3342, 0.0138], ["Ga", 0.1679, 0.6664, 0.0576], ["Ga", 0.3334, 0.0002, 0.0576], ["Ga", 0.1666, 0.1657, 0.0577], ["Ga", 0.335, 0.5018, 0.0579], ["Ga", 0.5003, 0.8346, 0.0572], ["Ga", 0.4987, 0.333, 0.0566], ["Ga", 0.6677, 0.6674, 0.0569], ["Ga", 0.8337, 0.0006, 0.0579], ["Ga", 0.6653, 0.1672, 0.0567], ["Ga", 0.8329, 0.4998, 0.0571], ["Ga", 0.9994, 0.8337, 0.0569], ["Ga", 0.9997, 0.3334, 0.0575], ["N", 0.0, 0.5, 0.0717], ["N", 0.1667, 0.8333, 0.0717], ["N", 0.0, 0.0, 0.0717], ["N", 0.1667, 0.3333, 0.0717], ["N", 0.3333, 0.6667, 0.0717], ["N", 0.3333, 0.1667, 0.0717], ["N", 0.5, 0.5, 0.0717], ["N", 0.6667, 0.8333, 0.0717], ["N", 0.5, 0.0, 0.0717], ["N", 0.6667, 0.3333, 0.0717], ["N", 0.8333, 0.6667, 0.0717], ["N", 0.8333, 0.1667, 0.0717], ["Ga", 0.0, 0.5, 0.115], ["Ga", 0.1667, 0.8333, 0.115], ["Ga", 0.0, 0.0, 0.115], ["Ga", 0.1667, 0.3333, 0.115], ["Ga", 0.3333, 0.6667, 0.115], ["Ga", 0.3333, 0.1667, 0.115], ["Ga", 0.5, 0.5, 0.115], ["Ga", 0.6667, 0.8333, 0.115], ["Ga", 0.5, 0.0, 0.115], ["Ga", 0.6667, 0.3333, 0.115], ["Ga", 0.8333, 0.6667, 0.115], ["Ga", 0.8333, 0.1667, 0.115], ["N", 0.1667, 0.6667, 0.1292], ["N", 0.3333, 1.0, 0.1292], ["N", 0.1667, 0.1667, 0.1292], ["N", 0.3333, 0.5, 0.1292], ["N", 0.5, 0.8333, 0.1292], ["N", 0.5, 0.3333, 0.1292], ["N", 0.6667, 0.6667, 0.1292], ["N", 0.8333, 1.0, 0.1292], ["N", 0.6667, 0.1667, 0.1292], ["N", 0.8333, 0.5, 0.1292], ["N", 0.0, 0.8333, 0.1292], ["N", 1.0, 0.3333, 0.1292], ["Ga", 0.1667, 0.6667, 0.1726], ["Ga", 0.3333, 1.0, 0.1726], ["Ga", 0.1667, 0.1667, 0.1726], ["Ga", 0.3333, 0.5, 0.1726], ["Ga", 0.5, 0.8333, 0.1726], ["Ga", 0.5, 0.3333, 0.1726], ["Ga", 0.6667, 0.6667, 0.1726], ["Ga", 0.8333, 1.0, 0.1726], ["Ga", 0.6667, 0.1667, 0.1726], ["Ga", 0.8333, 0.5, 0.1726], ["Ga", 0.0, 0.8333, 0.1726], ["Ga", 1.0, 0.3333, 0.1726], ["N", 0.0, 0.5, 0.1868], ["N", 0.1667, 0.8333, 0.1868], ["N", 0.0, 0.0, 0.1868], ["N", 0.1667, 0.3333, 0.1868], ["N", 0.3333, 0.6667, 0.1868], ["N", 0.3333, 0.1667, 0.1868], ["N", 0.5, 0.5, 0.1868], ["N", 0.6667, 0.8333, 0.1868], ["N", 0.5, 0.0, 0.1868], ["N", 0.6667, 0.3333, 0.1868], ["N", 0.8333, 0.6667, 0.1868], ["N", 0.8333, 0.1667, 0.1868], ["Ga", 0.0, 0.5, 0.2301], ["Ga", 0.1667, 0.8333, 0.2301], ["Ga", 0.0, 0.0, 0.2301], ["Ga", 0.1667, 0.3333, 0.2301], ["Ga", 0.3333, 0.6667, 0.2301], ["Ga", 0.3333, 0.1667, 0.2301], ["Ga", 0.5, 0.5, 0.2301], ["Ga", 0.6667, 0.8333, 0.2301], ["Ga", 0.5, 0.0, 0.2301], ["Ga", 0.6667, 0.3333, 0.2301], ["Ga", 0.8333, 0.6667, 0.2301], ["Ga", 0.8333, 0.1667, 0.2301], ["N", 0.1667, 0.6667, 0.2443], ["N", 0.3333, 1.0, 0.2443], ["N", 0.1667, 0.1667, 0.2443], ["N", 0.3333, 0.5, 0.2443], ["N", 0.5, 0.8333, 0.2443], ["N", 0.5, 0.3333, 0.2443], ["N", 0.6667, 0.6667, 0.2443], ["N", 0.8333, 1.0, 0.2443], ["N", 0.6667, 0.1667, 0.2443], ["N", 0.8333, 0.5, 0.2443], ["N", 0.0, 0.8333, 0.2443], ["N", 1.0, 0.3333, 0.2443], ["H", 0.3333, 1.0, 0.2669], ["H", 0.1667, 0.1667, 0.2669], ["H", 0.3333, 0.5, 0.2669], ["H", 0.5, 0.8333, 0.2669], ["H", 0.6667, 0.6667, 0.2669], ["H", 0.6667, 0.1667, 0.2669], ["H", 0.8333, 0.5, 0.2669], ["H", 0.0, 0.8333, 0.2669], ["H", 1.0, 0.3333, 0.2669], ["O", 0.157, 0.402, 0.7586], ["O", 0.0887, 0.982, 0.7621], ["Ta", 0.0409, 0.4725, 0.7648], ["O", 0.6469, 0.8329, 0.6635], ["O", 0.8109, 0.5957, 0.7602], ["O", 0.237, 0.8876, 0.8307], ["O", 0.6946, 0.8752, 0.959], ["O", 0.1029, 0.7986, 0.9102], ["Ta", 0.6736, 0.5115, 0.9313], ["O", 0.0011, 0.4952, 0.6631], ["O", 0.9088, 0.3539, 0.792], ["O", 0.9862, 0.0484, 0.9588], ["O", 0.9075, 0.048, 0.8424], ["Ta", 0.4816, 0.1508, 0.6894], ["O", 0.1794, 0.3804, 0.8719], ["O", 0.6287, 0.7796, 0.7793], ["O", 0.5148, 0.013, 0.6634], ["O", 0.3331, 0.0551, 0.9003], ["O", 0.5028, 0.8077, 0.7092], ["O", 0.2648, 0.1029, 0.9585], ["O", 0.4022, 0.6866, 0.9606], ["O", 0.1449, 0.6104, 0.7135], ["O", 0.3551, 0.8217, 0.9109], ["Ta", 0.8164, 0.0568, 0.9288], ["Ta", 0.4678, 0.8201, 0.8772], ["O", 0.1345, 0.7892, 0.6627], ["O", 0.4413, 0.2006, 0.84], ["O", 0.3072, 0.2821, 0.7982], ["O", 0.855, 0.6508, 0.9574], ["O", 0.9333, 0.324, 0.8523], ["Ta", 0.317, 0.0348, 0.8581], ["O", 0.2286, 0.3447, 0.9637], ["O", 0.6289, 0.613, 0.7162], ["Ta", 0.56, 0.8846, 0.7991], ["O", 0.8256, 0.5256, 0.9088], ["O", 0.5395, 0.5322, 0.6626], ["O", 0.4741, 0.989, 0.8642], ["O", 0.8421, 0.824, 0.7465], ["O", 0.355, 0.1462, 0.6613], ["Nd", 0.32, 0.278, 0.7438], ["O", 0.3437, 0.4878, 0.7112], ["O", 0.2664, 0.2601, 0.9056], ["O", 0.5285, 0.3264, 0.7106], ["O", 0.5454, 0.9639, 0.7617], ["Ta", 0.8292, 0.6202, 0.8308], ["O", 0.8311, 0.7405, 0.8601], ["Ta", 0.3793, 0.435, 0.8839], ["O", 0.8004, 0.1755, 0.8988], ["Ta", 0.0088, 0.3454, 0.8902], ["O", 0.05, 0.5156, 0.9045], ["O", 0.6629, 0.5809, 0.8054], ["O", 0.5545, 0.2794, 0.7836], ["O", 0.6338, 0.1275, 0.7095], ["O", 0.9972, 0.6149, 0.8357], ["O", 0.8308, 0.6388, 0.6624], ["Nd", 0.0868, 0.3667, 0.6969], ["O", 0.4349, 0.4429, 0.846], ["O", 0.8019, 0.1535, 0.9603], ["O", 0.8017, 0.0152, 0.7185], ["O", 0.9233, 0.1155, 0.7767], ["Ta", 0.9493, 0.0314, 0.7451], ["O", 0.5432, 0.5537, 0.959], ["O", 0.9151, 0.3664, 0.7351], ["O", 0.4353, 0.6239, 0.8974], ["O", 0.81, 0.1265, 0.6625], ["O", 0.691, 0.6869, 0.9179], ["Ta", 0.9449, 0.9403, 0.8659], ["O", 0.8348, 0.5211, 0.7076], ["Ta", 0.9888, 0.779, 0.762], ["O", 0.349, 0.6353, 0.6609], ["O", 0.0937, 0.1688, 0.7222], ["Ta", 0.5539, 0.7189, 0.9361], ["Nd", 0.3297, 0.8327, 0.7387], ["O", 0.0186, 0.2244, 0.9212], ["Ta", 0.1911, 0.6885, 0.8237], ["O", 0.1606, 0.5187, 0.8084], ["Nd", 0.0739, 0.2761, 0.8158], ["Ta", 0.4991, 0.3731, 0.809], ["Ta", 0.666, 0.6415, 0.7614], ["Ta", 0.1669, 0.1902, 0.941], ["O", 0.2885, 0.6929, 0.8573], ["O", 0.1376, 0.0294, 0.8598], ["O", 0.1008, 0.6827, 0.7736], ["Ta", 0.6729, 0.9957, 0.6884], ["O", 0.358, 0.0449, 0.7192], ["O", 0.5614, 0.8241, 0.8411], ["O", 0.4928, 0.4768, 0.7666], ["O", 0.4454, 0.9937, 0.9592], ["O", 0.3616, 0.7848, 0.7965], ["Nd", 0.6909, 0.2143, 0.8515], ["Ta", 0.4711, 0.6371, 0.6894], ["O", 0.0161, 0.5181, 0.9605], ["O", 0.909, 0.9718, 0.9036], ["Ta", 0.9964, 0.6316, 0.9318], ["O", 0.5291, 0.4217, 0.9018], ["O", 0.6448, 0.3357, 0.6626], ["Ta", 0.2951, 0.9257, 0.9323], ["O", 0.9333, 0.7717, 0.8035], ["O", 0.055, 0.7802, 0.7224], ["O", 0.6238, 0.8937, 0.9071], ["O", 0.6979, 0.4248, 0.8373], ["Nd", 0.7075, 0.2068, 0.7618], ["O", 0.6646, 0.0755, 0.811], ["Ta", 0.6766, 0.496, 0.6884], ["O", 0.1553, 0.7997, 0.9614], ["O", 0.646, 0.3709, 0.9589], ["O", 0.1601, 0.301, 0.6598], ["Ta", 0.0223, 0.6463, 0.6897]]}, "structure_after_r2scan": {"lattice_angstrom": [[9.567, 5.524, 0.0], [-9.567, 5.524, 0.0], [0.0, 0.0, 45.148]], "sites_fractional": [["Ga", 0.0003, 0.4963, 0.6232], ["Ga", 0.1657, 0.8274, 0.6231], ["Ga", 0.0018, 0.0004, 0.6149], ["Ga", 0.1663, 0.3292, 0.6216], ["Ga", 0.3331, 0.6612, 0.6214], ["Ga", 0.3341, 0.1634, 0.6219], ["Ga", 0.5015, 0.5001, 0.6215], ["Ga", 0.6642, 0.8302, 0.623], ["Ga", 0.4985, 0.9983, 0.6225], ["Ga", 0.6658, 0.3325, 0.622], ["Ga", 0.8324, 0.6631, 0.6225], ["Ga", 0.8328, 0.165, 0.6222], ["N", 0.1669, 0.6624, 0.6079], ["N", 0.3306, 0.9938, 0.6079], ["N", 0.17, 0.1632, 0.6062], ["N", 0.3344, 0.496, 0.6069], ["N", 0.4994, 0.8322, 0.6079], ["N", 0.4992, 0.3327, 0.6075], ["N", 0.6691, 0.668, 0.6076], ["N", 0.8319, 0.9968, 0.6077], ["N", 0.6656, 0.1657, 0.6079], ["N", 0.8342, 0.4978, 0.6078], ["N", 0.9996, 0.8306, 0.6081], ["N", 0.9974, 0.3301, 0.6076], ["Ga", 0.1666, 0.6657, 0.5646], ["Ga", 0.333, 0.9988, 0.5646], ["Ga", 0.169, 0.168, 0.5631], ["Ga", 0.3338, 0.4996, 0.5641], ["Ga", 0.4996, 0.8334, 0.5645], ["Ga", 0.5001, 0.3337, 0.5643], ["Ga", 0.6671, 0.6671, 0.5644], ["Ga", 0.8314, 0.9995, 0.5636], ["Ga", 0.6663, 0.1669, 0.5645], ["Ga", 0.8336, 0.4992, 0.5646], ["Ga", 0.0, 0.8313, 0.5638], ["Ga", 0.9995, 0.3335, 0.5645], ["N", 0.0, 0.5, 0.5498], ["N", 0.1667, 0.8333, 0.5498], ["N", 0.0, 0.0, 0.5498], ["N", 0.1667, 0.3333, 0.5498], ["N", 0.3333, 0.6667, 0.5498], ["N", 0.3333, 0.1667, 0.5498], ["N", 0.5, 0.5, 0.5498], ["N", 0.6667, 0.8333, 0.5498], ["N", 0.5, 0.0, 0.5498], ["N", 0.6667, 0.3333, 0.5498], ["N", 0.8333, 0.6667, 0.5498], ["N", 0.8333, 0.1667, 0.5498], ["Ga", 0.0, 0.5, 0.5064], ["Ga", 0.1667, 0.8333, 0.5064], ["Ga", 0.0, 0.0, 0.5064], ["Ga", 0.1667, 0.3333, 0.5064], ["Ga", 0.3333, 0.6667, 0.5064], ["Ga", 0.3333, 0.1667, 0.5064], ["Ga", 0.5, 0.5, 0.5064], ["Ga", 0.6667, 0.8333, 0.5064], ["Ga", 0.5, 0.0, 0.5064], ["Ga", 0.6667, 0.3333, 0.5064], ["Ga", 0.8333, 0.6667, 0.5064], ["Ga", 0.8333, 0.1667, 0.5064], ["N", 0.1667, 0.6667, 0.4922], ["N", 0.3333, 1.0, 0.4922], ["N", 0.1667, 0.1667, 0.4922], ["N", 0.3333, 0.5, 0.4922], ["N", 0.5, 0.8333, 0.4922], ["N", 0.5, 0.3333, 0.4922], ["N", 0.6667, 0.6667, 0.4922], ["N", 0.8333, 1.0, 0.4922], ["N", 0.6667, 0.1667, 0.4922], ["N", 0.8333, 0.5, 0.4922], ["N", 0.0, 0.8333, 0.4922], ["N", 1.0, 0.3333, 0.4922], ["Ga", 0.1667, 0.6667, 0.4489], ["Ga", 0.3333, 1.0, 0.4489], ["Ga", 0.1667, 0.1667, 0.4489], ["Ga", 0.3333, 0.5, 0.4489], ["Ga", 0.5, 0.8333, 0.4489], ["Ga", 0.5, 0.3333, 0.4489], ["Ga", 0.6667, 0.6667, 0.4489], ["Ga", 0.8333, 1.0, 0.4489], ["Ga", 0.6667, 0.1667, 0.4489], ["Ga", 0.8333, 0.5, 0.4489], ["Ga", 0.0, 0.8333, 0.4489], ["Ga", 1.0, 0.3333, 0.4489], ["N", 0.0, 0.5, 0.4347], ["N", 0.1667, 0.8333, 0.4347], ["N", 0.0, 0.0, 0.4347], ["N", 0.1667, 0.3333, 0.4347], ["N", 0.3333, 0.6667, 0.4347], ["N", 0.3333, 0.1667, 0.4347], ["N", 0.5, 0.5, 0.4347], ["N", 0.6667, 0.8333, 0.4347], ["N", 0.5, 0.0, 0.4347], ["N", 0.6667, 0.3333, 0.4347], ["N", 0.8333, 0.6667, 0.4347], ["N", 0.8333, 0.1667, 0.4347], ["Ga", 0.0, 0.5, 0.3914], ["Ga", 0.1667, 0.8333, 0.3914], ["Ga", 0.0, 0.0, 0.3914], ["Ga", 0.1667, 0.3333, 0.3914], ["Ga", 0.3333, 0.6667, 0.3914], ["Ga", 0.3333, 0.1667, 0.3914], ["Ga", 0.5, 0.5, 0.3914], ["Ga", 0.6667, 0.8333, 0.3914], ["Ga", 0.5, 0.0, 0.3914], ["Ga", 0.6667, 0.3333, 0.3914], ["Ga", 0.8333, 0.6667, 0.3914], ["Ga", 0.8333, 0.1667, 0.3914], ["N", 0.1667, 0.6667, 0.3772], ["N", 0.3333, 1.0, 0.3772], ["N", 0.1667, 0.1667, 0.3772], ["N", 0.3333, 0.5, 0.3772], ["N", 0.5, 0.8333, 0.3772], ["N", 0.5, 0.3333, 0.3772], ["N", 0.6667, 0.6667, 0.3772], ["N", 0.8333, 1.0, 0.3772], ["N", 0.6667, 0.1667, 0.3772], ["N", 0.8333, 0.5, 0.3772], ["N", 0.0, 0.8333, 0.3772], ["N", 1.0, 0.3333, 0.3772], ["H", 0.3333, 1.0, 0.3546], ["H", 0.1667, 0.1667, 0.3546], ["H", 0.3333, 0.5, 0.3546], ["H", 0.5, 0.8333, 0.3546], ["H", 0.6667, 0.6667, 0.3546], ["H", 0.6667, 0.1667, 0.3546], ["H", 0.8333, 0.5, 0.3546], ["H", 0.0, 0.8333, 0.3546], ["H", 1.0, 0.3333, 0.3546], ["Ga", 0.0029, 0.5032, 0.0003], ["Ga", 0.1664, 0.8311, 0.0012], ["Ga", 0.9965, 0.0047, 0.9988], ["Ga", 0.1718, 0.3383, 0.0029], ["Ga", 0.34, 0.6711, 0.9991], ["Ga", 0.326, 0.1598, 0.9992], ["Ga", 0.5008, 0.5048, 0.9989], ["Ga", 0.6709, 0.8418, 0.0005], ["Ga", 0.4957, 0.0019, 0.9984], ["Ga", 0.6635, 0.338, 0.998], ["Ga", 0.8372, 0.6671, 0.9984], ["Ga", 0.8304, 0.1694, 0.9998], ["N", 0.1722, 0.6672, 0.0147], ["N", 0.3307, 0.9996, 0.0148], ["N", 0.1644, 0.166, 0.0147], ["N", 0.338, 0.5059, 0.0149], ["N", 0.5038, 0.8406, 0.0139], ["N", 0.4929, 0.3325, 0.0126], ["N", 0.6717, 0.6721, 0.0131], ["N", 0.8343, 0.0057, 0.0147], ["N", 0.6628, 0.1706, 0.0127], ["N", 0.8332, 0.5003, 0.014], ["N", 0.9995, 0.8374, 0.0128], ["N", 0.0003, 0.3339, 0.0135], ["Ga", 0.168, 0.6666, 0.0575], ["Ga", 0.3334, 0.0002, 0.0575], ["Ga", 0.1664, 0.1657, 0.0576], ["Ga", 0.3349, 0.5017, 0.0577], ["Ga", 0.5004, 0.8346, 0.0571], ["Ga", 0.4987, 0.3331, 0.0565], ["Ga", 0.6678, 0.6675, 0.0568], ["Ga", 0.8337, 0.0008, 0.0576], ["Ga", 0.6654, 0.1672, 0.0565], ["Ga", 0.8329, 0.4999, 0.057], ["Ga", 0.9994, 0.8339, 0.0567], ["Ga", 0.9996, 0.3333, 0.0573], ["N", 0.0, 0.5, 0.0717], ["N", 0.1667, 0.8333, 0.0717], ["N", 0.0, 0.0, 0.0717], ["N", 0.1667, 0.3333, 0.0717], ["N", 0.3333, 0.6667, 0.0717], ["N", 0.3333, 0.1667, 0.0717], ["N", 0.5, 0.5, 0.0717], ["N", 0.6667, 0.8333, 0.0717], ["N", 0.5, 0.0, 0.0717], ["N", 0.6667, 0.3333, 0.0717], ["N", 0.8333, 0.6667, 0.0717], ["N", 0.8333, 0.1667, 0.0717], ["Ga", 0.0, 0.5, 0.115], ["Ga", 0.1667, 0.8333, 0.115], ["Ga", 0.0, 0.0, 0.115], ["Ga", 0.1667, 0.3333, 0.115], ["Ga", 0.3333, 0.6667, 0.115], ["Ga", 0.3333, 0.1667, 0.115], ["Ga", 0.5, 0.5, 0.115], ["Ga", 0.6667, 0.8333, 0.115], ["Ga", 0.5, 0.0, 0.115], ["Ga", 0.6667, 0.3333, 0.115], ["Ga", 0.8333, 0.6667, 0.115], ["Ga", 0.8333, 0.1667, 0.115], ["N", 0.1667, 0.6667, 0.1292], ["N", 0.3333, 1.0, 0.1292], ["N", 0.1667, 0.1667, 0.1292], ["N", 0.3333, 0.5, 0.1292], ["N", 0.5, 0.8333, 0.1292], ["N", 0.5, 0.3333, 0.1292], ["N", 0.6667, 0.6667, 0.1292], ["N", 0.8333, 1.0, 0.1292], ["N", 0.6667, 0.1667, 0.1292], ["N", 0.8333, 0.5, 0.1292], ["N", 0.0, 0.8333, 0.1292], ["N", 1.0, 0.3333, 0.1292], ["Ga", 0.1667, 0.6667, 0.1726], ["Ga", 0.3333, 1.0, 0.1726], ["Ga", 0.1667, 0.1667, 0.1726], ["Ga", 0.3333, 0.5, 0.1726], ["Ga", 0.5, 0.8333, 0.1726], ["Ga", 0.5, 0.3333, 0.1726], ["Ga", 0.6667, 0.6667, 0.1726], ["Ga", 0.8333, 1.0, 0.1726], ["Ga", 0.6667, 0.1667, 0.1726], ["Ga", 0.8333, 0.5, 0.1726], ["Ga", 0.0, 0.8333, 0.1726], ["Ga", 1.0, 0.3333, 0.1726], ["N", 0.0, 0.5, 0.1868], ["N", 0.1667, 0.8333, 0.1868], ["N", 0.0, 0.0, 0.1868], ["N", 0.1667, 0.3333, 0.1868], ["N", 0.3333, 0.6667, 0.1868], ["N", 0.3333, 0.1667, 0.1868], ["N", 0.5, 0.5, 0.1868], ["N", 0.6667, 0.8333, 0.1868], ["N", 0.5, 0.0, 0.1868], ["N", 0.6667, 0.3333, 0.1868], ["N", 0.8333, 0.6667, 0.1868], ["N", 0.8333, 0.1667, 0.1868], ["Ga", 0.0, 0.5, 0.2301], ["Ga", 0.1667, 0.8333, 0.2301], ["Ga", 0.0, 0.0, 0.2301], ["Ga", 0.1667, 0.3333, 0.2301], ["Ga", 0.3333, 0.6667, 0.2301], ["Ga", 0.3333, 0.1667, 0.2301], ["Ga", 0.5, 0.5, 0.2301], ["Ga", 0.6667, 0.8333, 0.2301], ["Ga", 0.5, 0.0, 0.2301], ["Ga", 0.6667, 0.3333, 0.2301], ["Ga", 0.8333, 0.6667, 0.2301], ["Ga", 0.8333, 0.1667, 0.2301], ["N", 0.1667, 0.6667, 0.2443], ["N", 0.3333, 1.0, 0.2443], ["N", 0.1667, 0.1667, 0.2443], ["N", 0.3333, 0.5, 0.2443], ["N", 0.5, 0.8333, 0.2443], ["N", 0.5, 0.3333, 0.2443], ["N", 0.6667, 0.6667, 0.2443], ["N", 0.8333, 1.0, 0.2443], ["N", 0.6667, 0.1667, 0.2443], ["N", 0.8333, 0.5, 0.2443], ["N", 0.0, 0.8333, 0.2443], ["N", 1.0, 0.3333, 0.2443], ["H", 0.3333, 1.0, 0.2669], ["H", 0.1667, 0.1667, 0.2669], ["H", 0.3333, 0.5, 0.2669], ["H", 0.5, 0.8333, 0.2669], ["H", 0.6667, 0.6667, 0.2669], ["H", 0.6667, 0.1667, 0.2669], ["H", 0.8333, 0.5, 0.2669], ["H", 0.0, 0.8333, 0.2669], ["H", 1.0, 0.3333, 0.2669], ["O", 0.1659, 0.4099, 0.7572], ["O", 0.0916, 0.9943, 0.7614], ["Ta", 0.0503, 0.4825, 0.7625], ["O", 0.6425, 0.8321, 0.664], ["O", 0.8204, 0.6057, 0.7599], ["O", 0.2471, 0.8947, 0.8295], ["O", 0.6929, 0.8732, 0.9585], ["O", 0.1067, 0.795, 0.9096], ["Ta", 0.672, 0.5092, 0.9309], ["O", 0.0069, 0.4975, 0.6643], ["O", 0.9154, 0.3663, 0.7901], ["O", 0.9877, 0.0458, 0.958], ["O", 0.9221, 0.0566, 0.8406], ["Ta", 0.4784, 0.1534, 0.6899], ["O", 0.1791, 0.3797, 0.8699], ["O", 0.6339, 0.7834, 0.7792], ["O", 0.5103, 0.0145, 0.6638], ["O", 0.338, 0.0551, 0.9004], ["O", 0.4976, 0.8104, 0.7093], ["O", 0.267, 0.1077, 0.9586], ["O", 0.4013, 0.6846, 0.9604], ["O", 0.1432, 0.6122, 0.7161], ["O", 0.3599, 0.8202, 0.9101], ["Ta", 0.8155, 0.0554, 0.9273], ["Ta", 0.4722, 0.8208, 0.8758], ["O", 0.1334, 0.7894, 0.6629], ["O", 0.4474, 0.2032, 0.8394], ["O", 0.3132, 0.2812, 0.7956], ["O", 0.8554, 0.6497, 0.9573], ["O", 0.9294, 0.3216, 0.8506], ["Ta", 0.3237, 0.0375, 0.8577], ["O", 0.2227, 0.3427, 0.9632], ["O", 0.632, 0.6199, 0.7156], ["Ta", 0.5669, 0.8922, 0.7979], ["O", 0.8255, 0.5257, 0.9087], ["O", 0.5409, 0.536, 0.6625], ["O", 0.4826, 0.9941, 0.8642], ["O", 0.8469, 0.8314, 0.7463], ["O", 0.352, 0.1485, 0.6617], ["Nd", 0.3161, 0.2889, 0.7435], ["O", 0.3469, 0.4904, 0.7108], ["O", 0.2693, 0.2639, 0.9051], ["O", 0.5231, 0.3297, 0.7106], ["O", 0.5514, 0.9714, 0.7609], ["Ta", 0.8326, 0.6222, 0.8309], ["O", 0.8332, 0.7427, 0.8598], ["Ta", 0.3796, 0.435, 0.8823], ["O", 0.7999, 0.1758, 0.8974], ["Ta", 0.0075, 0.3423, 0.8887], ["O", 0.0466, 0.5094, 0.9041], ["O", 0.6679, 0.582, 0.8047], ["O", 0.574, 0.2838, 0.7845], ["O", 0.6348, 0.1349, 0.7095], ["O", 0.0047, 0.6235, 0.8345], ["O", 0.8336, 0.6413, 0.663], ["Nd", 0.1009, 0.3824, 0.6974], ["O", 0.4378, 0.4398, 0.8446], ["O", 0.8029, 0.1508, 0.9593], ["O", 0.7976, 0.0155, 0.718], ["O", 0.9185, 0.1228, 0.7754], ["Ta", 0.9497, 0.0395, 0.7442], ["O", 0.5412, 0.5515, 0.9587], ["O", 0.9235, 0.3649, 0.7336], ["O", 0.4396, 0.6251, 0.8959], ["O", 0.8031, 0.1243, 0.662], ["O", 0.6928, 0.6873, 0.9184], ["Ta", 0.9503, 0.9431, 0.8644], ["O", 0.8332, 0.5224, 0.708], ["Ta", 0.9954, 0.7913, 0.7625], ["O", 0.3457, 0.6333, 0.6614], ["O", 0.0922, 0.18, 0.7216], ["Ta", 0.5532, 0.7176, 0.9356], ["Nd", 0.3324, 0.8383, 0.7397], ["O", 0.0182, 0.2227, 0.9198], ["Ta", 0.1966, 0.6947, 0.822], ["O", 0.1649, 0.5251, 0.8062], ["Nd", 0.061, 0.282, 0.8145], ["Ta", 0.5036, 0.3729, 0.8074], ["Ta", 0.6725, 0.6462, 0.7615], ["Ta", 0.1669, 0.1902, 0.9402], ["O", 0.2939, 0.6982, 0.8558], ["O", 0.1438, 0.0277, 0.8609], ["O", 0.11, 0.6955, 0.7733], ["Ta", 0.6692, 0.9998, 0.6886], ["O", 0.3577, 0.0441, 0.7197], ["O", 0.5678, 0.8301, 0.84], ["O", 0.502, 0.4771, 0.7656], ["O", 0.4461, 0.9912, 0.959], ["O", 0.3685, 0.7896, 0.7949], ["Nd", 0.6892, 0.2156, 0.8506], ["Ta", 0.4749, 0.6437, 0.6893], ["O", 0.0167, 0.5171, 0.9604], ["O", 0.9093, 0.9729, 0.902], ["Ta", 0.9963, 0.6297, 0.9318], ["O", 0.5308, 0.4249, 0.9009], ["O", 0.644, 0.3378, 0.6629], ["Ta", 0.2983, 0.9224, 0.9315], ["O", 0.9362, 0.7793, 0.8032], ["O", 0.0574, 0.7855, 0.722], ["O", 0.627, 0.8942, 0.9066], ["O", 0.7054, 0.4294, 0.8384], ["Nd", 0.7184, 0.2096, 0.7615], ["O", 0.6729, 0.0834, 0.8102], ["Ta", 0.6746, 0.4977, 0.6888], ["O", 0.1564, 0.8, 0.961], ["O", 0.6459, 0.369, 0.9586], ["O", 0.1468, 0.2917, 0.6595], ["Ta", 0.0208, 0.6502, 0.6905]]}, "definitions": "The barrier for holes is the channel's valence edge less the insulator's, and that for electrons is the insulator's conduction edge less the channel's. By our own rule, the glass's valence edge passes over one filled level for every 20 anions, which in oxides usually puts it 0.2 to 0.7 eV under the highest, and with nitrogen can put it further. Its conduction edge passes over up to as many empty levels that are spread over fewer than ten atoms.", "run_times": ["r²SCAN and HSE06 on the channel's crystal in our DFT code (4 atoms): 11 s on 16 vCPUs (Intel Xeon).", "melt, quench and vibrations of the glass with PET-MAD, 6 runs (99 atoms): 1,035 to 1,217 s each on 4 vCPUs (Intel Xeon).", "r²SCAN relaxation of the glass in our DFT code, 6 runs (99 atoms): 221 to 870 s each on 16 vCPUs (AMD EPYC, Intel Xeon).", "levels of the glass in our DFT code, once with HSE06 and twice with dielectric-dependent PBE0, 6 runs (99 atoms): 238 to 509 s each on 16 vCPUs (AMD EPYC, Intel Xeon).", "melt and quench of the insulator on the channel with PET-MAD, 10 runs (276 atoms): 773 to 1,729 s each on 16 vCPUs (AMD EPYC, Intel Xeon).", "r²SCAN relaxation of the stack in our DFT code, 10 runs (366 atoms): 447 to 1,585 s each on 16 vCPUs (AMD EPYC, Intel Xeon)."]}